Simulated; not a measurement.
{"formula": "EuGa2Sb2O7", "space_group": "R32", "property": "Mössbauer parameters", "of": {"nucleus": "151Eu"}, "method": {"name": "r²SCAN", "program": "dft", "known_error": "In our tests its isomer shifts missed 26 measured ones by 1.3 mm/s on average, of a range of 14."}, "notes": ["The parameters are for atoms at rest. Velocities are for the γ ray of 21.54 keV. The coupling is eQVzz, for the ground level's tabulated quadrupole moment Q of +903 mb (Stone, IAEA, INDC(NDS)-0833, 2021).", "The isomer shift is against EuF₃, from the density at the nucleus by a straight line that is fitted to the measured shifts of 26 sites. It spreads the shifts of Eu(II) about half as widely again as they are measured. For Eu(III) it has held only in oxides and a fluoride. Beside Cl and Br, r²SCAN left that ion partly divalent, and its shift 4 mm/s too low. We haven't compared this nucleus's calculated couplings with measured ones.", "Spin–orbit coupling is left out, which can move the gradients at and beside Eu and Sb. In our tests it moved some heavy elements' by next to nothing, and Bi's in Bi₂Se₃ by over half.", "The gradients are those of the magnetic state, whose order, uneven filling of the orbitals or slight distortion can give a site a gradient or an asymmetry that the structure's symmetry forbids.", "The remaining notes are on the crystal's structure and ground state.", "r²SCAN can make the volume of a compound of divalent Eu 5% too small.", "r²SCAN puts europium's filled 4f states too high, so the real gap may be much wider than r²SCAN's.", "r²SCAN can choose the wrong magnetic order, or give one to a crystal that really has none."], "caution": "The crystal's structure or ground state is in some doubt; see the notes after the results.", "structure": {"cell": {"a": 5.402, "c": 23.702}, "sites": [["Eu", "3a", 0, 0, 0], ["Ga", "6c", 0, 0, 0.4242], ["Sb", "6c", 0, 0, 0.2227], ["O", "3b", 0, 0, 0.5], ["O", "18f", 0.0108, 0.3797, 0.9348]], "relaxed_in": "r²SCAN", "starting_structure": "a calculated one from the Alexandria database"}, "values": {"sites": {"Eu": {"isomer_shift_mm_per_s": -13.0, "quadrupole_coupling_mm_per_s": -10.92, "Vzz_1e21_V_per_m2": -8.69, "asymmetry": 0, "Vzz_axis": "along c"}}}, "ground_state": {"method": "r²SCAN", "program": "dft", "energy_above_hull_meV_per_atom": 77, "magnetic_order": "ferromagnetic", "kind_of_order_is_decided_in_this_method": false}, "notes_on_the_results": {"notes": ["No hyperfine field is given, since in our tests at Eu and Gd its contact part was 3 to 8 times the whole measured field.", "The remaining notes are on the crystal's structure and ground state.", "Going by its formulas, the lowest mixture of competing phases holds more trivalent Eu than the crystal does. r²SCAN binds that ion too weakly, and so puts the crystal too low against that mixture.", "The magnetic order is undecided, since the lowest states are too close to rank with confidence."]}, "run_times": {"this_property": ["r²SCAN single point with electric field gradients (12 atoms, 196 k-points, spin-polarised): 2.6 min on 4 vCPUs (Intel Xeon)."]}}